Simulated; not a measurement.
{"formula": "Y4Al2O9", "space_group": "P2_1/c", "property": "band gap under pressure", "method": {"name": "r²SCAN, from cells of slightly less and more volume with the shape and atoms relaxed, at 0 K", "program": "dft", "known_error": "In our tests of r²SCAN on nine mostly stiff crystals without moments, the gap's dE/d ln V was on average 1.0 eV from the measured one and its dE/dP 7 meV per GPa, though a soft crystal's error per GPa can be many times that."}, "notes": ["The remaining notes are on the crystal's structure and ground state.", "The gap in r²SCAN is typically 20 to 30% too narrow, by our tests."], "structure": {"cell": {"a": 7.373, "b": 10.47, "c": 11.136, "beta": 108.53}, "sites": [["Y", "4e", 0.0232, 0.0956, 0.3064], ["Y", "4e", 0.1624, 0.621, 0.5845], ["Y", "4e", 0.3394, 0.1272, 0.9382], ["Y", "4e", 0.476, 0.6098, 0.2146], ["Al", "4e", 0.217, 0.1798, 0.6277], ["Al", "4e", 0.3459, 0.6777, 0.886], ["O", "4e", 0.0738, 0.2349, 0.4807], ["O", "4e", 0.0777, 0.506, 0.3932], ["O", "4e", 0.2115, 0.0171, 0.653], ["O", "4e", 0.2107, 0.7366, 0.2526], ["O", "4e", 0.2309, 0.2387, 0.2687], ["O", "4e", 0.304, 0.5185, 0.8389], ["O", "4e", 0.3628, 0.731, 0.0378], ["O", "4e", 0.4334, 0.2391, 0.6163], ["O", "4e", 0.436, 0.5074, 0.608]], "relaxed_in": "r²SCAN", "starting_structure": "a measured one from the Crystallography Open Database"}, "values": {"gap_slope_with_pressure_meV_per_GPa": 33.5, "gap_slope_with_log_volume_eV": -4.79, "least_direct_gap_slope_with_log_volume_eV": -5.06, "hydrostatic_bulk_modulus_GPa": 143}, "ground_state": {"method": "r²SCAN", "program": "dft", "energy_above_hull_meV_per_atom": 20, "band_gap_eV": 5.04, "magnetic_order": "none"}, "notes_on_the_results": {"notes": ["With 2% less and more volume (steps of 0.02 in ln V), and the shape and atoms relaxed, the pressure changes by +2.95 and −2.76 GPa, which is a bulk modulus of 143 GPa. Each 1% of volume changes a by 0.35%, b by 0.29% and c by 0.37%, and the angles too.", "The r²SCAN gap changes by +92 meV when squeezed and by −99 meV when stretched, so dE/d ln V is −4.79 eV and dE/dP is 33.5 meV per GPa.", "The least direct gap changes by +101 meV when squeezed and by −102 meV when stretched, so its dE/d ln V is −5.06 eV and its dE/dP is 35.4 meV per GPa."]}, "run_times": {"this_property": ["r²SCAN relaxation in a fixed cell, 7 runs (60 atoms, 48 k-points): from 58 s to 1.9 min (both of those: 4 steps) on 16 vCPUs, summing to 9.7 min.", "r²SCAN single point with band energies, 3 runs (60 atoms, bands at 22 k-points): from 25 s (12 k-points) to 32 s (16 k-points) on 16 vCPUs (AMD EPYC), summing to 83 s.", "Together these used 3.0 vCPU-hours."]}}